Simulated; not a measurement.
{"formula": "ScMg4Ag5", "space_group": "P4/mmm", "property": "Bader charges", "method": {"name": "r²SCAN, with Bader's analysis of the density", "program": "our DFT code", "known_error": "In our tests on over 100 crystals, our DFT code's and VASP's mean charges of an element differed by 0.01 e in the median, and by about 0.3 e at most, in perchlorates, where our DFT code's match a calculation with all the electrons."}, "notes": ["A Bader charge is not an oxidation state: in a salt it's usually smaller, and in an alloy it also counts how the atoms share the space.", "Our own script averages the atoms' charges, and gives any maximum of the density on a bond between two like atoms of a non-metal or metalloid to those atoms.", "Electrons between the atoms, as in an electride, count as an atom's unless the density has a maximum there."], "structure": {"cell": {"a": 3.316, "c": 16.764}, "sites": [["Sc", "1a", 0, 0, 0], ["Mg", "2g", 0, 0, 0.2048], ["Mg", "2g", 0, 0, 0.4022], ["Ag", "1d", 0.5, 0.5, 0.5], ["Ag", "2h", 0.5, 0.5, 0.1061], ["Ag", "2h", 0.5, 0.5, 0.3049]], "relaxed_in": "r²SCAN", "starting_structure": "a calculated one from the Alexandria database"}, "values": {"mean_charges_e": {"Sc": 1.55, "Mg": 1.55, "Ag": -1.55}, "mean_basin_volumes_Å3": {"Sc": 11.9, "Mg": 6.4, "Ag": 29.4}}, "ground_state": {"method": "r²SCAN", "program": "our DFT code", "energy_above_hull_meV_per_atom": 11, "magnetic_order": "none"}, "run_times": {"this_property": ["Our DFT code, r²SCAN single point with Bader charges (10 atoms, 484 k-points): 23 s on 4 vCPUs (AMD EPYC)."]}}